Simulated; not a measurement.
{"material": "amorphous SiO₂/largely crystalline HfO₂ with an oxide layer of 50% Ba and 50% Bi", "family": "dipole layers between amorphous silica and largely crystalline hafnia", "design": {"dopant": "Ba", "codopant": "Bi", "share": 50}, "added_cations_1e14_per_cm2": {"Ba": 3.63, "Bi": 3.63}, "method": "Learned potentials made this structure. NEP89 quenched the two films, and PET-MAD relaxed them, and then, with every mass set to 25 u, melted the middle of the stack at 5000 K, held it at 3200 K for 4.5 ps, cooled it to 1400 K in 9 ps and then to 100 K, and relaxed it. r²SCAN at 500 eV (PAW, Γ point, dipole correction) then relaxed it for up to 12 steps, towards 0.12 eV/Å. Atoms tagged 0 stayed where the potentials put them, and those tagged 2 moved as one body. The undoped stacks' and crystalline oxides' values were calculated beforehand in the DFT code, with the same PAW files. A threshold shift is the vacuum step of a blank, which is the same stack with a layer of HfO₂, less this stack's.", "check_against_measurements": "This method missed its check: for six elements, differences between mean shifts were 0.32 V off, where 0.25 was allowed and predicting no change gives 0.44. That supports a large change's direction, and not its size. The other quantities are unchecked. No measured shift was compared for Ba. No measured shift was compared for Bi.", "limits": "There is no silicon channel, gate metal or fixed charge, and the layer was put at the interface by hand. The potentials have no explicit long-range electrostatics. PET-MAD's energies favour large dipoles more than r²SCAN's do, so it probably exaggerates differences between layers. The slab's free faces can set its gap. The melt's height is fixed by an assumed volume for each oxide, which the added thickness mostly repeats.", "note": "This is one small glass. Its step scatters from glass to glass by 0.6 to 1.2 V, depending on the layer, so only the mean of many is a prediction. A state's shares are as the DFT code divides it among the atoms, and another division would give other shares.", "zero_of_the_shifts": "The blank only adds HfO₂ to HfO₂, which should shift nothing, yet its vacuum step lies 0.26 ± 0.05 V from that of the stack with no layer, for an unknown cause. So the zero of these shifts is unsure by about that much, and those from the blank were mostly more negative than the measured ones.", "threshold_shift_of_all_cells_V": {"mean": -1.156, "standard_error": 0.077, "cells": 127, "mean_from_the_stack_with_no_layer": -0.893}, "r2SCAN": {"vacuum_step_hafnia_less_silica_eV": -1.625, "slab_gap_eV": 3.547, "highest_filled_state_shares": {"Si": 0.0, "O": 0.86, "Hf": 0.02, "Bi": 0.11, "Ba": 0.01}, "lowest_empty_state_shares": {"Si": 0.0, "O": 0.4, "Hf": 0.6, "Bi": 0.0, "Ba": 0.0}, "threshold_shift_V": 0.252, "largest_force_left_eV_per_angstrom": 0.118, "dopants": {"Ba": {"effective_coordination_number": 5.7, "oxygen_bond_angstrom": 2.71, "share_of_its_oxygens_on_Si": 0.67, "share_of_its_oxygens_on_Hf": 0.38}, "Bi": {"effective_coordination_number": 3.4, "oxygen_bond_angstrom": 2.188, "share_of_its_oxygens_on_Si": 0.6, "share_of_its_oxygens_on_Hf": 0.47}}, "Si_O_Si_bridges": 42, "oxygens_on_one_Si": 13, "O_O_bonds": 0}, "structure_from_the_learned_potentials": {"cell_angstrom": [10.5, 10.5, 30.0], "elements": "Si Si Si O Si O Si O O O O Si Si Si Si O O Si O Si Si O O Si O Si O O Si O O Si O Si O Si Si O Si Si Si O O O O O O O O Si O O O O Si O O O O O O O O O O O O O O O O O O Hf Hf O O O O O O O O O Hf O O O O O O O O Hf O O O Hf O Hf O O Hf O Hf Hf Hf O O O Hf O O Hf Hf O O Hf O O Hf Hf O O O Hf Hf O O Hf Hf O Hf O O O O Hf Hf O O Hf O O O Bi O Ba O O Ba O O Ba Bi Ba Bi O O Bi O O", "tags": "101111000111011101011101101001101000010001110000010101001001000001010111211112112111222122212111221211221122222222112222112121111211212112121221111111111111111111", "positions_angstrom": [[3.564, 5.225, 11.314], [4.583, 10.281, 6.374], [5.936, 8.482, 10.77], [2.472, 10.144, 12.341], [2.692, 7.548, 17.043], [8.298, 4.093, 10.326], [7.96, 3.932, 8.76], [3.571, 0.845, 5.616], [2.392, 4.998, 7.878], [0.993, 3.251, 13.882], [5.867, 7.147, 9.845], [6.303, 9.115, 13.424], [2.43, 1.911, 6.133], [3.608, 0.068, 11.292], [5.155, 2.581, 10.784], [2.821, 0.57, 9.934], [4.439, 0.126, 7.977], [1.112, 4.504, 12.861], [9.932, 1.533, 7.632], [8.778, 5.189, 11.441], [7.393, 0.524, 11.31], [3.988, 6.148, 12.601], [4.771, 2.489, 9.155], [9.026, 10.101, 13.789], [4.822, 4.134, 11.154], [3.667, 1.329, 8.779], [0.692, 6.389, 9.411], [2.744, 3.464, 5.705], [8.448, 7.494, 6.931], [4.498, 9.277, 10.865], [4.258, 1.53, 11.672], [3.612, 7.319, 6.661], [1.354, 5.86, 13.741], [7.721, 10.218, 6.193], [0.664, 5.128, 6.012], [2.115, 6.365, 8.71], [6.062, 6.389, 8.4], [7.022, 9.654, 10.417], [2.249, 4.91, 6.253], [8.604, 1.15, 8.486], [9.87, 1.815, 6.029], [2.28, 4.32, 11.737], [0.071, 8.725, 10.417], [8.952, 6.625, 10.664], [9.361, 3.34, 5.691], [0.924, 1.578, 5.564], [7.606, 2.42, 8.301], [9.434, 7.773, 8.209], [8.337, 8.736, 5.89], [9.984, 7.421, 9.689], [4.711, 6.505, 7.539], [6.652, 1.995, 11.034], [7.852, 10.403, 7.805], [2.373, 8.893, 16.247], [9.651, 4.77, 6.435], [9.295, 4.494, 8.007], [3.168, 6.491, 15.827], [6.132, 10.405, 5.847], [3.072, 6.178, 5.605], [7.792, 5.165, 12.691], [4.128, 8.732, 6.075], [7.008, 7.414, 7.625], [8.808, 6.131, 6.1], [6.715, 4.896, 8.389], [2.352, 7.602, 7.671], [3.787, 7.383, 18.251], [8.712, 0.802, 5.449], [2.097, 8.615, 20.124], [2.51, 1.845, 7.76], [8.763, 0.87, 10.083], [6.323, 7.939, 12.254], [10.201, 4.607, 12.03], [8.614, 1.712, 24.477], [0.623, 7.202, 19.938], [8.829, 10.337, 20.438], [1.292, 7.004, 17.83], [4.157, 0.179, 18.655], [8.583, 3.463, 22.523], [9.377, 2.273, 17.583], [3.086, 3.621, 18.709], [0.929, 8.698, 24.551], [4.563, 8.762, 20.904], [2.027, 1.477, 20.248], [9.865, 10.45, 18.665], [4.738, 5.2, 23.007], [8.617, 8.704, 24.487], [8.581, 10.452, 22.531], [7.841, 8.931, 17.078], [5.858, 3.454, 22.711], [3.368, 1.705, 24.489], [8.586, 6.962, 22.522], [0.498, 3.561, 19.584], [0.613, 6.957, 22.722], [9.023, 3.594, 20.397], [1.854, 1.588, 17.403], [9.853, 5.514, 20.898], [3.369, 8.696, 24.477], [7.327, 6.954, 24.104], [9.82, 1.639, 20.861], [9.994, 5.208, 23.009], [9.801, 5.323, 16.192], [9.384, 7.134, 18.817], [7.322, 3.458, 24.104], [3.334, 6.934, 22.529], [7.923, 6.389, 20.12], [3.238, 10.334, 20.381], [9.994, 8.703, 23.02], [3.328, 10.457, 22.533], [3.329, 3.445, 22.524], [3.367, 5.191, 24.483], [9.994, 1.706, 23.016], [0.927, 1.706, 24.546], [0.924, 5.206, 24.541], [7.325, 10.456, 24.111], [3.933, 6.959, 20.218], [6.141, 7.066, 19.53], [0.606, 3.456, 22.725], [2.078, 10.452, 24.121], [6.178, 8.701, 24.535], [0.607, 10.453, 22.738], [2.383, 3.77, 20.458], [7.474, 3.251, 17.521], [6.173, 5.205, 24.533], [9.236, 0.515, 15.123], [8.614, 5.212, 24.474], [5.848, 3.362, 20.36], [3.985, 2.047, 17.782], [7.509, 2.321, 19.968], [6.926, 1.253, 17.154], [2.077, 6.948, 24.114], [0.534, 1.662, 18.8], [9.86, 8.662, 20.907], [4.737, 1.705, 23.013], [4.481, 5.012, 20.829], [6.175, 1.711, 24.536], [4.654, 1.839, 20.909], [7.169, 9.767, 19.729], [4.745, 8.7, 23.011], [8.57, 0.286, 17.022], [5.853, 10.455, 22.727], [10.476, 9.563, 13.313], [2.078, 3.452, 24.112], [5.859, 6.95, 22.713], [2.087, 5.824, 20.304], [7.847, 9.023, 14.068], [0.381, 10.497, 11.377], [6.297, 0.043, 12.647], [2.352, 0.618, 14.902], [8.656, 0.603, 12.49], [8.228, 4.71, 18.808], [6.053, 5.871, 14.303], [3.175, 6.134, 10.006], [7.191, 4.816, 21.022], [8.841, 3.207, 14.12], [9.823, 7.25, 16.689], [1.662, 4.302, 16.297], [5.972, 8.944, 18.227], [5.142, 8.658, 14.422], [5.59, 3.312, 18.381], [2.779, 7.466, 13.878], [7.157, 4.021, 15.818], [3.929, 2.324, 15.938]]}, "structure_after_r2SCAN": {"cell_angstrom": [10.5, 10.5, 30.0], "elements": "Si Si Si O Si O Si O O O O Si Si Si Si O O Si O Si Si O O Si O Si O O Si O O Si O Si O Si Si O Si Si Si O O O O O O O O Si O O O O Si O O O O O O O O O O O O O O O O O O Hf Hf O O O O O O O O O Hf O O O O O O O O Hf O O O Hf O Hf O O Hf O Hf Hf Hf O O O Hf O O Hf Hf O O Hf O O Hf Hf O O O Hf Hf O O Hf Hf O Hf O O O O Hf Hf O O Hf O O O Bi O Ba O O Ba O O Ba Bi Ba Bi O O Bi O O", "tags": "101111000111011101011101101001101000010001110000010101001001000001010111211112112111222122212111221211221122222222112222112121111211212112121221111111111111111111", "positions_angstrom": [[3.548, 5.244, 11.329], [4.583, 10.281, 6.374], [5.944, 8.493, 10.764], [2.486, 10.178, 12.32], [2.56, 7.863, 16.829], [8.286, 4.115, 10.318], [7.96, 3.932, 8.76], [3.571, 0.845, 5.616], [2.392, 4.998, 7.878], [0.8, 3.394, 13.858], [5.87, 7.155, 9.846], [6.399, 9.178, 13.436], [2.43, 1.911, 6.133], [3.634, 0.083, 11.285], [5.164, 2.601, 10.777], [2.825, 0.578, 9.937], [4.439, 0.126, 7.977], [1.023, 4.607, 12.81], [9.932, 1.533, 7.632], [8.727, 5.288, 11.372], [7.416, 0.535, 11.267], [3.964, 6.197, 12.584], [4.771, 2.489, 9.155], [9.117, 10.155, 13.699], [4.794, 4.142, 11.152], [3.667, 1.329, 8.779], [0.684, 6.375, 9.4], [2.744, 3.464, 5.705], [8.448, 7.494, 6.931], [4.507, 9.291, 10.855], [4.287, 1.536, 11.672], [3.612, 7.319, 6.661], [1.251, 5.992, 13.64], [7.721, 10.218, 6.193], [0.664, 5.128, 6.012], [2.115, 6.365, 8.71], [6.062, 6.389, 8.4], [7.018, 9.671, 10.391], [2.249, 4.91, 6.253], [8.604, 1.15, 8.486], [9.87, 1.815, 6.029], [2.253, 4.35, 11.765], [0.15, 8.718, 10.394], [8.898, 6.712, 10.6], [9.361, 3.34, 5.691], [0.924, 1.578, 5.564], [7.606, 2.42, 8.301], [9.434, 7.773, 8.209], [8.337, 8.736, 5.89], [10.004, 7.44, 9.668], [4.711, 6.505, 7.539], [6.674, 2.025, 11.028], [7.852, 10.403, 7.805], [2.261, 9.154, 15.94], [9.651, 4.77, 6.435], [9.295, 4.494, 8.007], [2.975, 6.69, 15.723], [6.132, 10.405, 5.847], [3.072, 6.178, 5.605], [7.714, 5.268, 12.586], [4.128, 8.732, 6.075], [7.008, 7.414, 7.625], [8.808, 6.131, 6.1], [6.715, 4.896, 8.389], [2.352, 7.602, 7.671], [3.691, 7.839, 18.007], [8.712, 0.802, 5.449], [2.032, 9.063, 19.888], [2.51, 1.845, 7.76], [8.771, 0.875, 10.066], [6.323, 8.003, 12.263], [10.162, 4.722, 11.92], [8.533, 2.22, 24.195], [0.513, 7.665, 19.689], [8.718, 10.83, 20.176], [1.173, 7.395, 17.651], [4.058, 0.635, 18.383], [8.502, 3.971, 22.241], [9.34, 2.672, 17.319], [3.013, 4.132, 18.425], [0.848, 9.206, 24.269], [4.506, 9.262, 20.622], [1.968, 1.954, 19.992], [9.843, 10.871, 18.454], [4.657, 5.708, 22.725], [8.536, 9.212, 24.205], [8.5, 10.959, 22.249], [7.766, 9.288, 16.824], [5.777, 3.961, 22.429], [3.287, 2.212, 24.207], [8.505, 7.47, 22.24], [0.422, 4.036, 19.273], [0.532, 7.464, 22.44], [8.944, 4.085, 20.11], [1.772, 2.072, 17.158], [9.757, 6.005, 20.605], [3.288, 9.203, 24.195], [7.246, 7.461, 23.821], [9.749, 2.126, 20.579], [9.912, 5.716, 22.726], [9.39, 6.049, 15.899], [9.273, 7.66, 18.569], [7.241, 3.966, 23.821], [3.253, 7.442, 22.247], [7.809, 6.851, 19.764], [3.157, 10.791, 20.113], [9.913, 9.211, 22.738], [3.247, 10.965, 22.25], [3.248, 3.952, 22.241], [3.286, 5.699, 24.201], [9.913, 2.214, 22.733], [0.846, 2.214, 24.264], [0.843, 5.714, 24.259], [7.244, 10.963, 23.829], [3.821, 7.449, 19.967], [6.042, 7.562, 19.203], [0.525, 3.964, 22.443], [1.997, 10.959, 23.839], [6.097, 9.209, 24.253], [0.526, 10.961, 22.455], [2.319, 4.257, 20.168], [7.416, 3.559, 17.267], [6.092, 5.712, 24.25], [9.269, 0.663, 14.972], [8.533, 5.72, 24.192], [5.758, 3.85, 20.053], [3.867, 2.493, 17.501], [7.434, 2.78, 19.704], [6.9, 1.564, 16.936], [1.996, 7.456, 23.832], [0.468, 2.103, 18.582], [9.786, 9.183, 20.648], [4.656, 2.213, 22.731], [4.403, 5.505, 20.544], [6.094, 2.219, 24.254], [4.576, 2.344, 20.632], [7.115, 10.252, 19.357], [4.664, 9.207, 22.728], [8.544, 0.622, 16.845], [5.772, 10.962, 22.445], [10.566, 9.622, 13.252], [1.997, 3.96, 23.83], [5.778, 7.458, 22.43], [1.992, 6.295, 20.072], [7.988, 9.034, 13.972], [0.445, 10.517, 11.291], [6.382, 0.098, 12.645], [2.22, 1.015, 14.712], [8.721, 0.61, 12.395], [8.153, 5.127, 18.493], [6.072, 6.053, 14.287], [3.164, 6.141, 10.005], [7.113, 5.286, 20.704], [8.59, 3.128, 13.701], [9.69, 7.918, 16.422], [1.091, 4.749, 16.232], [5.844, 9.414, 17.893], [5.322, 8.763, 14.523], [5.52, 3.725, 18.078], [2.681, 7.571, 13.753], [7.177, 4.122, 15.497], [3.983, 2.55, 15.658]]}, "run_times": ["melt and quench of 2 cells with the learned potential PET-MAD, 64 runs (162 atoms): 2,281 to 5,493 s each on 4 vCPUs (AMD EPYC, Intel Xeon).", "r²SCAN relaxation, 128 runs (162 atoms): 98 to 1,058 s each on 16 vCPUs (AMD EPYC, Intel Xeon).", "HSE06 single point, 4 runs (162 atoms): 398 to 1,083 s each on 16 vCPUs (AMD EPYC, Intel Xeon)."]}